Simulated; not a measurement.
{"formula": "SrFe2(SO3)4", "space_group": "P2/m", "property": "magnetic ordering temperature, exchange couplings and magnons", "method": {"name": "r²SCAN+U (U = 2.5 eV on Fe) fit to collinear orders' energies, with a classical Monte Carlo", "program": "The DFT code and UppASD 6.0.2", "known_error": "On oxides and fluorides with a U it was mostly too low, and came within a quarter of the measured ordering temperature for 7 of 9 in our first test but only 1 of 11 in a second, where it gave 0.1 to 2 times the measured one, and it was far too high for a ferromagnetic iodide."}, "notes": ["These values belong to the calculated collinear order, which may well not be the real one, and another order would have others.", "The couplings are from the energies of collinear orders, with the relaxed crystal held. 14 runs were made, in cells of up to 38 atoms. The k-meshes have 24 to 48 points.", "The model leaves out anisotropy, which can hold a collinear order against a small gain.", "The Curie–Weiss temperature is much rougher than an ordering temperature, and can have the wrong sign where couplings compete.", "A coupling's neighbours are the number of such pairs that an atom of its first site has, on average.", "With the same couplings, quantum spins S would have mean-field and Curie–Weiss temperatures (S + 1)/S times as large as these classical ones.", "With a U the couplings and magnons may still be too strong. Classical spins order too low, which can hide that in the temperature.", "An element's sites are numbered as they come in the structure.", "The remaining notes are on the crystal's structure and ground state.", "In our tests on oxides, the gap in r²SCAN with a U missed measured ones by 0.5 eV on average, and was about as often too wide as too narrow.", "r²SCAN+U can choose the wrong magnetic order, or give one to a crystal that really has none."], "caution": "Some of these results are doubtful; see the notes after them.", "values": {"neel_temperature_K": null, "mean_field_temperature_K": null, "curie_weiss_temperature_K": -50, "model_keeps_the_order": false, "magnon_bandwidth_meV": null, "mean_spins_with_what_they_induce_μB": {"Fe1": 5.0, "Fe2": 5.0}, "chief_couplings": [{"pair": "Fe1–Fe1", "distance_Å": 5.22, "neighbours": 2, "spins": "opposed", "J_meV": -3.69}, {"pair": "Fe1–Fe1", "distance_Å": 7.14, "neighbours": 2, "spins": "opposed", "J_meV": -0.1}, {"pair": "Fe2–Fe2", "distance_Å": 5.22, "neighbours": 2, "spins": "opposed", "J_meV": -5.03}, {"pair": "Fe2–Fe2", "distance_Å": 7.03, "neighbours": 2, "spins": "parallel", "J_meV": -0.1}, {"pair": "Fe1–Fe2", "distance_Å": 5.58, "neighbours": 4, "spins": "half opposed", "J_meV": -0.41}, {"pair": "Fe1–Fe2", "distance_Å": 5.72, "neighbours": 4, "spins": "half opposed", "J_meV": -0.6}]}, "structure": {"cell": {"a": 7.029, "b": 5.217, "c": 7.137, "beta": 91.8}, "sites": [["Sr", "1a", 0, 0, 0], ["Fe", "1c", 0, 0, 0.5], ["Fe", "1e", 0.5, 0.5, 0], ["S", "2m", 0.3942, 0, 0.7779], ["S", "2n", 0.2012, 0.5, 0.3702], ["O", "2m", 0.2664, 0, 0.6024], ["O", "2n", 0.3671, 0.5, 0.2411], ["O", "4o", 0.077, 0.2665, 0.3049], ["O", "4o", 0.3193, 0.2274, 0.8967]], "relaxed_in": "r²SCAN+U (U = 2.5 eV on Fe)", "starting_structure": "a calculated one from the Open Quantum Materials Database"}, "ground_state": {"method": "r²SCAN+U", "program": "dft", "energy_above_hull_meV_per_atom": 158, "magnetic_order": "antiferromagnetic"}, "notes_on_the_results": {"notes": ["They are fitted to E = −Σ J e·e over pairs of unit vectors, so a positive J favours parallel spins. There are 7 couplings, out to 7.1 Å, which take in those of longer bonds. Of the couplings, 1 is too small to tell from none, and taken as none. The fit has no separate term for one bond within that reach, at 7.14 Å, so its coupling is either missing or taken in by others. The fit misses the energies by 0.04 meV per spin, where those energies span 11 meV per spin.", "All of one atom's couplings add up to: Fe1 +7.57, Fe2 +9.87 meV. In such a sum each counts as positive where it favours this order. In the model, parallel spins lie 11 meV per spin above this order, with the structure held.", "Cooled in UppASD, the model ends in a spiral or canted state, 0.10 meV per spin below this order. That gain is 2.2% of the cooled state's energy. In that state the Fe1–Fe2 pairs at 5.72 Å that are opposed in this order have a mean cosine of 0.00, and the Fe1–Fe2 pairs at 5.72 Å that are parallel in this order have a mean cosine of 0.00.", "In a classical Monte Carlo (UppASD) the cooled state orders at 3.2 K, against 40 K in mean field. Since that state isn't the collinear order that was calculated, neither of its temperatures is given as a value. Many other orders have almost the same energy, and the order in which the simulated sample began may only be frozen in, so the Monte Carlo's figure is an upper bound."]}, "run_times": {"this_property": ["r²SCAN+U single point, 12 runs (38 atoms, 24 k-points, spin-polarised): 12 to 18 s each on 16 vCPUs (AMD EPYC), summing to 3.0 min.", "r²SCAN+U single point, 2 runs (19 atoms, 48 k-points, spin-polarised): 18 to 24 s each on 4 vCPUs (AMD EPYC).", "UppASD, classical Heisenberg Monte Carlo temperature scan with the model's ground state (4 spins and 24 couplings per cell, supercells of some thousands of spins): 18 s on 16 vCPUs (Intel Xeon).", "Together these used 55 vCPU-minutes."]}}